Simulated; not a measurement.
{"formula": "La3S4", "space_group": "I-43d", "property": "relaxed structure and ground state", "method": {"name": "r²SCAN", "program": "VASP 6.6.1", "in_general": "The crystal is relaxed with density functional theory in VASP, a plane-wave PAW code, using r²SCAN, a meta-GGA functional, with spin. DFT starts from a learned potential's guess (PET-MAD or PET-OMat) where that lies near the starting structure, and from the starting structure too where the guess goes far. A few collinear magnetic orders are tried wherever a moment survives, and the relaxation keeps the starting symmetry unless such an order lowers it. All this is at 0 K, for perfectly ordered crystals, without zero-point energy, spin–orbit coupling, a Hubbard U or long-range dispersion forces. VASP gives the energies, forces and stresses, and our own optimiser moves the atoms and the cell, with the stress corrected for the finite cutoff."}, "values": {"volume_Å3_per_atom": 23.98, "density_g_per_cm3": 5.39, "formation_energy_eV_per_atom": -2.474, "cohesive_energy_eV_per_atom": 5.83, "band_gap_eV": 0.0, "magnetic_order": "none"}, "structure": {"cell": {"a": 8.757}, "sites": [["La", "12a", 0.375, 0, 0.25], ["S", "16c", 0.0743, 0.0743, 0.0743]], "relaxed_in": "r²SCAN", "starting_structure": "a measured one from the Crystallography Open Database", "before_relaxation": {"space_group": "I-43d", "cell": {"a": 8.73}, "sites": [["La", "12a", 0.375, 0, 0.25], ["S", "16c", 0.075, 0.075, 0.075]]}}, "measured": ["Measured at an unlisted temperature: a = 8.730 Å (Bulletin de la Societe Chimique de France, page 30, 1969; COD 1539565). The relaxed volume is 0.9% larger. In the measured cell, the relaxed fractional coordinates put every atom within 0.02 Å of its measured place."], "notes_on_the_results": {"notes": ["Relaxed La₃S₄: space group I-43d, 14 atoms in the primitive cell, 23.98 Å³ per atom, 5.39 g/cm³", "Neighbours: La has 8 S (4 at 2.95 and 4 at 3.12 Å). S has 6 La (3 at 2.95 and 3 at 3.12 Å).", "Formation energy: −2.474 eV per atom, from double hcp La (space group P6_3/mmc) and orthorhombic S₈ (space group Fddd).", "Magnetism: no moments. No lower state came from starting with parallel spins.", "Band gap (r²SCAN): none, so it is a metal. The density of states at the Fermi level, averaged over about 0.1 eV, is 0.94 per eV per atom."]}, "run_times": {"this_calculation": ["VASP, r²SCAN single point, 4 runs (14 atoms): from 3.4 min (5×5×5 k-mesh, light settings) to 12 min (5×5×5 k-mesh, spin-polarised, light settings) on 4 vCPUs (AMD EPYC), summing to 30 min.", "The learned potential PET-OMat, finite-difference Hessian to precondition DFT's relaxation (14 atoms): 9 s on 4 vCPUs (Intel Xeon).", "VASP, r²SCAN relaxation (14 atoms, 4×4×4 k-mesh, 3 steps): 3.2 min on 16 vCPUs (Intel Xeon).", "VASP, r²SCAN single point with band energies (14 atoms, 6×6×6 k-mesh, bands at 32 k-points): 7.8 min on 16 vCPUs (AMD EPYC).", "Together these used 4.9 vCPU-hours."]}}